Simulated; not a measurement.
{"property": "XPS core-level shifts at a defect", "host": "bixbyite In₂O₃", "formula": "In2O3", "space_group": "Ia-3", "defect": "F on a site of O next to Zn on a site of In", "symbol": "F_O–Zn_In(0)", "charge": 0, "series": ["Core-level shifts of Zn in bixbyite In₂O₃", "Core-level shifts of F in bixbyite In₂O₃", "Core-level shifts of the host's atoms around a guest on a site of O next to Zn on a site of In in bixbyite In₂O₃"], "method": "Every value is calculated by DFT, and not measured, in the plane-wave PAW program VASP 6.6.1. The cell has 160 sites, on a lattice from r²SCAN in our DFT code, with one mean-value k-point, a cutoff of 410 eV, a finer grid for the density than usual and the PAW files F, In_d, O and Zn. The start is the lowest state of this charge in an earlier search of many sites, shapes and spins, in r²SCAN and HSE06. Its relaxation is in the meta-GGA r²SCAN, as a closed shell. That state's bonds, charges and core levels are used to choose at most three atoms, within 5.5 Å of the defect. On that structure, r²SCAN, the screened hybrid HSE06 and the GGA PBEsol give each one's binding energy as the difference of two total energies (ΔSCF), without and with a whole core hole. Its electron leaves the cell, the valence electrons relax, and the atoms and the other core electrons are held. The hole has no spin, and there is no spin–orbit coupling. Such an energy holds a constant of the PAW file, so only its shift is given, from a reference in the same supercell. Our own code aligns each cell with the perfect one by its far atoms' core levels, and takes out the potential of a charged defect's images, as Kumagai and Oba's point charges (Phys. Rev. B 89, 195205) in the crystal's calculated static permittivity. Bader charges are from critic2, with the smooth valence density summed in the whole density's basins, so they can differ from all-electron ones. The warm-ups start from neutral atoms' density, which in a charged cell draws a harmless warning from VASP's mixer (BRMIX).", "definitions": "A positive shift is to a higher binding energy. It's that between two peaks of one sample, with one Fermi level, in the limit of few defects. A defect that moves the Fermi level also moves all the peaks together, which isn't counted. A charged defect's own potential is counted, with no screening by free carriers or by a nearby defect of the other sign. The initial-state part is from the Kohn–Sham core level in the ground state, and the screening part is the rest, which is negative where the electrons screen the hole better than at the reference. The final state is the one that an SCF with a closed shell reached, and there are no satellites, widths or intensities. Few atoms lie beside a dilute defect, so a shift doesn't show that its peak could be seen. A small v is a vacancy.", "lab_check": "This method missed its lab check, whose mark was a mean miss of 25%. On 36 shifts of a host's atom with one or two known bonds changed, r²SCAN's mean miss was 0.63 eV, or 56% of the measured shifts' mean size (59% in HSE06 and 52% in PBEsol). Of the 34 that were measured at 0.3 eV or more, it gave 33 the right sign and 1 almost no shift, but it gave the smaller shift of Si–H in silicon the wrong sign. All are lines of O, C, Si, Ge or As, so no metal's line was checked, and none was measured at a lone defect in a bulk crystal. They are of the same bond at a surface, at an interface or in a film, where its strain, screening and charge differ. Our shift was too large in 13 of the 14 where our defect was charged (mostly O–H), and too small in 15 of the 22 where it was neutral. On 6 shifts between two forms of a guest, mostly in heavily doped or implanted samples, r²SCAN's mean miss was 2.55 eV (89%), with every sign right. Most of that miss is from two shifts in SiO₂ between forms of opposite charge, which it made about 2.5 times too large.", "known_error": "In our tests in r²SCAN, a cell about twice as large moved 35 shifts at 16 charged defects by a mean 0.02 eV (1.5% of their mean size) and at most 0.08, and 12 shifts at 6 neutral ones by a mean 0.04 eV (6%) and at most 0.15, at a deep defect in silicon. A cutoff of 600 eV with harder PAW files for the light elements moved 20 shifts by a mean 0.01 eV (0.7%). Like atoms' core levels in the perfect cells differ by up to 0.04 eV, and mostly by under 0.01, so a shift of under 0.1 eV means little. Searching 61 defects again, with three times the random moves, found a lower state at 7 of their 183 stable charges (4%).", "lines": [{"line": "Zn 2p", "atom": "Zn1", "which": "the defect's own Zn", "neighbours_in_r²SCAN": "5 O at 2.04 to 2.23 Å and 1 F at 2.61 Å", "Bader_charge_in_r²SCAN_e": 1.35, "against": "the line of Zn_In(-1) in the same crystal", "shift_eV": {"r²SCAN": 0.58, "HSE06": 0.61, "PBEsol": 0.57}, "agreement_between_methods": "The three methods agree on the sign. They span 0.04 eV, or 7% of their mean size.", "parts_in_r²SCAN_eV": {"initial_state": 0.65, "screening": -0.07}, "alignment_and_images_included_in_r²SCAN_eV": 0.29, "reference_sites_in_r²SCAN": [{"neighbours": "6 O at 2.16 to 2.17 Å", "Bader_charge_e": 1.36}]}, {"line": "F 1s", "atom": "F2", "which": "the defect's own F", "neighbours_in_r²SCAN": "3 In at 2.18 to 2.34 Å, 1 Zn at 2.61 Å and 3 O at 2.73 to 2.80 Å", "Bader_charge_in_r²SCAN_e": -0.81, "against": "the line of F_O(+1) in the same crystal", "shift_eV": {"r²SCAN": -0.69, "HSE06": -0.7, "PBEsol": -0.65}, "agreement_between_methods": "The three methods agree on the sign. They span 0.05 eV, or 7% of their mean size.", "parts_in_r²SCAN_eV": {"initial_state": -0.74, "screening": 0.05}, "alignment_and_images_included_in_r²SCAN_eV": -0.39, "reference_sites_in_r²SCAN": [{"neighbours": "4 In at 2.23 to 2.42 Å and 5 O at 2.75 to 2.84 Å", "Bader_charge_e": -0.81}]}, {"line": "O 1s", "atom": "O4", "which": "the O whose bonds the defect changes most, or one of several such, which is on or near a site of its own, 2.0 Å from the nearest part of the defect", "neighbours_in_r²SCAN": "1 Zn at 2.04 Å and 3 In at 2.16 to 2.20 Å", "Bader_charge_in_r²SCAN_e": -1.28, "against": "the line of O in the perfect crystal", "shift_eV": {"r²SCAN": -0.29, "HSE06": -0.32, "PBEsol": -0.26}, "agreement_between_methods": "The three methods agree on the sign. They span 0.06 eV, or 21% of their mean size.", "parts_in_r²SCAN_eV": {"initial_state": -0.28, "screening": -0.01}, "alignment_and_images_included_in_r²SCAN_eV": -0.1, "reference_sites_in_r²SCAN": [{"neighbours": "4 In at 2.13 to 2.23 Å", "Bader_charge_e": -1.29}]}], "structure_in_r²SCAN": {"shape": "One Zn lies on a 6-fold site of In, with 5 O at 2.04 to 2.23 Å and 1 F at 2.61 Å. One F lies on a 4-fold site of O, with 3 In at 2.18 to 2.34 Å, 1 Zn at 2.61 Å and 3 O at 2.73 to 2.80 Å. Those two atoms are 2.61 Å apart. The site of In that holds Zn is of kind 2 of 2, which has 6 O at 2.13 to 2.23 Å in the perfect crystal.", "largest_force_eV_per_Å": 0.03, "triplet_above_the_closed_shell_at_this_structure_and_k_point_eV": 2.18, "nearest_and_most_shifted_atoms": {"columns": "atom, x, y and z (Å from the defect's middle), Bader charge (e), and initial-state shift (eV; F 1s, In 3d, O 1s and Zn 2p) from its own site in the perfect crystal, or for one of the defect's own atoms from its reference", "rows": ["Zn1 -0.953 -0.453 -0.769 +1.35 +0.65", "F2 0.953 0.453 0.769 -0.81 -0.74", "O3 0.300 -1.856 -1.546 -1.28 -0.24", "O4 -1.884 -1.885 0.343 -1.28 -0.28", "O5 -2.365 0.429 -1.962 -1.28 -0.19", "In6 1.810 -0.739 2.376 +1.96 +0.26", "O7 -1.865 0.838 0.771 -1.28 -0.10", "In8 1.749 1.929 -0.688 +1.96 +0.14", "O9 0.393 0.878 -1.943 -1.28 -0.16", "In10 -0.485 1.880 1.941 +1.94 +0.20", "O11 0.339 0.501 3.428 -1.28 +0.26", "O12 0.336 3.159 0.381 -1.28 +0.18", "O13 2.709 -1.771 0.772 -1.29 +0.11", "O14 3.105 0.876 3.061 -1.29 +0.12", "O15 3.089 2.806 0.806 -1.29 +0.04", "O16 3.177 0.540 -1.554 -1.29 +0.00"]}, "references": {"F_O(+1)": "One F lies on a 4-fold site of O, with 4 In at 2.23 to 2.42 Å and 5 O at 2.75 to 2.84 Å.", "Zn_In(-1)": "One Zn lies on a 6-fold site of In, with 6 O at 2.16 to 2.17 Å. The site of In that holds Zn is of kind 1 of 2, which has 6 O at 2.18 Å in the perfect crystal."}, "primitive_cell_Å": ["5.0785 5.0785 5.0785", "5.0785 -5.0785 -5.0785", "-5.0785 5.0785 -5.0785"], "supercell_matrix": [[-1, 1, 0], [-1, -1, -2], [-1, -2, -1]], "nearest_image_Å": 14.4}, "run_times": ["r²SCAN relaxation in VASP, with core levels and a triplet's single point, 3 runs (160 atoms): 1,009 to 1,575 s each on 16 vCPUs (AMD EPYC, Intel Xeon).", "r²SCAN relaxation of the perfect cell in VASP, with core levels (160 atoms): 517 s on 16 vCPUs (AMD EPYC).", "r²SCAN single point in VASP, and its Bader charges in critic2, 4 runs (160 atoms): 517 to 1,088 s each on 16 vCPUs (AMD EPYC, Intel Xeon).", "r²SCAN single points without a core hole and with each, in VASP, from a semilocal warm-up, 4 runs (160 atoms): 699 to 2,021 s each on 16 vCPUs (AMD EPYC, Intel Xeon).", "HSE06 single point without a core hole, in VASP, from a semilocal warm-up, 4 runs (160 atoms): 1,789 to 2,634 s each on 16 vCPUs (AMD EPYC, Intel Xeon).", "HSE06 single point with a core hole, in VASP, from a semilocal warm-up, 6 runs (160 atoms): 1,604 to 2,159 s each on 16 vCPUs (AMD EPYC, Intel Xeon).", "PBEsol single points without a core hole and with each, in VASP, from a semilocal warm-up, 4 runs (160 atoms): 411 to 972 s each on 16 vCPUs (AMD EPYC, Intel Xeon).", "PBEsol single point without a core hole, in VASP, from a semilocal warm-up (160 atoms): 293 s on 16 vCPUs (Intel Xeon)."]}